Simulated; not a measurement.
{"formula": "MnAl2", "space_group": "Cmmm", "property": "relaxed structure and formation energy", "method": {"name": "r²SCAN", "program": "dft", "known_error": "On magnetic metals in our tests, it missed measured formation enthalpies by 0.08 eV per atom and volumes by 2% on average. Its competing phases and elements may have used any of our builds. Put on one zero, their energies agreed within 0.13 meV per atom in nine of ten, but about one magnetic run in fifty ended in another state."}, "notes": ["A learned potential took the relaxation's first steps, and DFT finished it. No distortion of lower symmetry was looked for, except any that an order of spins or orbitals brings, so the crystal may be unstable against one.", "The hull is built from a list of measured and predicted phases of these elements, in the same method. Most of those were relaxed by a learned potential and then loosely by DFT, which in a few left the potential's cell as it was.", "In our tests the cohesive energies of 22 transition metals missed by 0.4 eV per atom on average, and a compound carries its elements' errors in proportion.", "The states at the Fermi level are averaged over about 0.1 eV.", "A label such as Al1 counts that element's sites, in the structure's order.", "The formation energy is relative to antiferromagnetic δ-Mn (lower in r²SCAN than its usual form) and fcc Al.", "r²SCAN can give a metal moments that are too large, or that the real one lacks, and can choose the wrong order.", "r²SCAN's large moments on Mn made several metals' volumes over 5% too large in our tests."], "values": {"formation_energy_eV_per_atom": -0.252, "energy_above_hull_meV_per_atom": 11, "cohesive_energy_eV_per_atom": 3.72, "band_gap_eV": 0.0, "states_at_fermi_level_per_eV_per_atom": 0.31, "unenhanced_sommerfeld_coefficient_mJ_per_K2_per_mol_of_atoms": 0.73, "density_g_per_cm3": 4.21, "volume_Å3_per_atom": 14.32, "magnetic_order": "antiferromagnetic", "kind_of_order_is_decided_in_this_method": true, "net_moment_μB_per_formula_unit": 0.0, "dimensions_of_bonding": 3, "is_polar": false, "nearest_neighbours_Å": {"Mn–Al": 2.64, "Al–Al": 2.65}, "neighbours": {"Mn": "10 Al at 2.64 to 2.74 Å and 2 Mn at 2.91 Å [cuboctahedron]", "Al1": "4 Mn at 2.68 Å and 8 Al (4 at 2.71 and 4 at 2.77 Å) [cuboctahedron]", "Al2": "4 Mn at 2.64 Å and 8 Al (4 at 2.71 and 4 at 2.81 Å) [cuboctahedron]", "Al3": "6 Al (2 at 2.65, 2 at 2.77 and 2 at 2.81 Å) and 6 Mn (4 at 2.72 and 2 at 2.74 Å) [cuboctahedron]"}, "lowest_mixture_of_other_formulas": [{"formula": "Mn3Al5", "space_group": "I4/mmm", "share_of_atoms": 0.711, "formation_energy_eV_per_atom": -0.283, "structure_is_from": "Alexandria"}, {"formula": "Mn3Al10", "space_group": "P6_3/mmc", "share_of_atoms": 0.289, "formation_energy_eV_per_atom": -0.214, "structure_is_from": "the Materials Project"}], "energy_above_that_mixture_meV_per_atom": 11}, "structure": {"cell": {"a": 3.89, "b": 11.697, "c": 3.777}, "sites": [["Mn", "4i", 0, 0.3425, 0], ["Al", "2a", 0, 0, 0], ["Al", "2c", 0.5, 0, 0.5], ["Al", "4j", 0, 0.1732, 0.5]], "relaxed_in": "r²SCAN", "before_relaxation": {"source": "a calculated one from the Alexandria database", "space_group": "Cmmm", "cell": {"a": 3.858, "b": 11.662, "c": 3.746}, "sites": [["Mn", "4i", 0, 0.3414, 0], ["Al", "2a", 0, 0, 0], ["Al", "2c", 0.5, 0, 0.5], ["Al", "4j", 0, 0.1739, 0.5]]}}, "notes_on_the_results": {"notes": ["Another structure of this formula, one from Alexandria in space group I4/mmm, lies 37 meV per atom above the crystal."]}, "run_times": {"relaxation_and_ground_state": ["The learned potential PET-OMat, first guess at the structure, which DFT may not use (6 atoms): 8 s on 4 vCPUs (AMD EPYC).", "r²SCAN single point, 8 runs (6 atoms): from 7 s (96 k-points, spin-polarised) to 15 s (972 k-points, spin-polarised) on 4 vCPUs (AMD EPYC), summing to 83 s.", "r²SCAN single point, 11 runs (12 atoms, spin-polarised): from 5 s (288 k-points, light settings) to 9 s (486 k-points) on 16 vCPUs (AMD EPYC), summing to 71 s.", "r²SCAN relaxation, 4 runs (spin-polarised): from 13 s (6 atoms, 480 k-points, 6 steps) to 15 s (12 atoms, 240 k-points, 7 steps) on 16 vCPUs (AMD EPYC), summing to 55 s.", "r²SCAN single point with band energies (12 atoms, 486 k-points, bands at 219 k-points, spin-polarised): 19 s on 16 vCPUs (AMD EPYC).", "Together these used 45 vCPU-minutes."]}}